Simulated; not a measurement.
{"formula": "Tl2RuW3O12", "space_group": "C2/m", "property": "orbital make-up of the electronic states", "method": {"name": "r²SCAN, with Löwdin's projections of the states", "program": "our DFT code", "known_error": "In our tests on 61 crystals, our DFT code and VASP agreed within 0.05 eV on a centre and 1 point on a share nine times in ten, but another choice of orbitals often changes a share by 10 to 60% of itself, and typically moves a centre by 0.1 eV, or by 0.3 for an early metal's d and 0.7 for a metal's p."}, "notes": ["Our DFT code projects the states on free atoms' orbitals, made orthogonal by Löwdin's method, and our own script averages over energy, so counts and shares are approximate.", "The values leave out spin–orbit coupling.", "The remaining notes are on the crystal's structure and ground state.", "The magnetic orders were compared without spin–orbit coupling, which is strong on Ru, and can change which is lowest.", "r²SCAN can choose the wrong magnetic order, or give one to a crystal that really has none."], "caution": "The crystal's structure or ground state is in some doubt; see the notes after the results.", "structure": {"cell": {"a": 12.51, "b": 7.258, "c": 7.243, "beta": 124.84}, "sites": [["Tl", "4i", 0.3416, 0, 0.6331], ["Ru", "2a", 0, 0, 0], ["W", "2c", 0, 0, 0.5], ["W", "4e", 0.25, 0.25, 0], ["O", "4i", 0.0628, 0, 0.32], ["O", "4i", 0.3111, 0, 0.0559], ["O", "8j", 0.1281, 0.1836, 0.6898], ["O", "8j", 0.1284, 0.1877, 0.0632]], "relaxed_in": "r²SCAN", "starting_structure": "a calculated one from the Alexandria database"}, "values": {"filled_shells": null, "shares_of_the_band_edges_percent": null}, "ground_state": {"method": "r²SCAN", "program": "our DFT code", "energy_above_hull_meV_per_atom": 54, "magnetic_order": "antiferromagnetic"}, "notes_on_the_results": {"notes": ["A run for this analysis departs from the ground state's: the bands overlap by at least 0.21 eV where they had a gap of 0.27, though this report still divides filled states from empty ones at the valence-band top. So one of the two isn't converged, or they are in different states. For that reason its figures, which follow, don't count as the crystal's values. Filled states per atom, of the shells that this analysis covers, with their centre, and in brackets their mean energies around the 10% and the 90% mark: Tl 6s, 1.9 electrons at −5.08 eV (−6.98 to −3.43); Tl 6p, 0.4 electrons at −4.58 eV (−7.24 to −1.45); Ru 4d, 6.0 electrons at −4.02 eV (−7.83 to −0.36); W 5d, 3.1 electrons at −6.47 eV (−8.39 to −3.96); O 2p, 4.8 electrons at −4.75 eV (−7.70 to −2.72). Energies are from the valence-band top, and states are counted down to −12 eV, or −17 for Tl 6s. A shell may have gaps between its marks, and a little weight in a distant band can pull either one far out.", "A run for this analysis departs from the ground state's: the bands overlap by at least 0.21 eV where they had a gap of 0.27, though this report still divides filled states from empty ones at the valence-band top. So one of the two isn't converged, or they are in different states. For that reason its figures, which follow, don't count as the crystal's values. States within 0.3 eV of the valence-band top: 59% Ru 4d, 26% O 2p, 10% W 5d and 3% Tl 6p. The highest filled state itself is 62% Ru 4d, 26% O 2p, 6% W 5d, 4% Tl 6p and 1% Tl 6s. States within 0.3 eV of the conduction-band bottom: 59% Ru 4d, 26% O 2p, 11% W 5d and 3% Tl 6p. The lowest empty state itself is 57% Ru 4d, 23% O 2p, 16% W 5d, 1% Tl 6p and 3% in other orbitals. The analysis covers only Tl 6s, Tl 6p, Ru 4d, W 5d and O 2p, so any other shell, such as the s of Ru and W, counts among the other orbitals, however large its part.", "The remaining notes are on the crystal's structure and ground state.", "The crystal's relaxation began in space group R-3m with 18 atoms in the primitive cell, and didn't keep that symmetry.", "The ground state's band edges weren't searched for again with spin–orbit coupling, so its gap with that may be too wide.", "Without a U, the gap in r²SCAN of a compound with moments on an open d shell can be several times too narrow."]}, "run_times": {"this_property": ["Our DFT code, r²SCAN single point with density of states, 2 runs (36 atoms, 10×10×10 k-mesh for the density of states, spin-polarised): 3.8 min (7×7×7 k-mesh) and 8.2 min (5×5×5 k-mesh) on 16 vCPUs."]}}